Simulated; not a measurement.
{"formula": "SrMnHfN3", "space_group": "P2_1/m", "property": "altermagnetism and spin splitting", "method": {"name": "r²SCAN", "program": "dft", "known_error": "Its classing of a given order agreed with a second analysis for all 137 antiferromagnets in our tests, so it is as sure as the calculated order and structure."}, "notes": ["In the calculated order, spins are opposed in all of the Mn–Mn pairs at 2.48 Å and in none at 3.44 Å. The real crystal's pattern can be another.", "The values leave out spin–orbit coupling.", "The remaining notes are on the crystal's structure and ground state.", "r²SCAN can choose the wrong magnetic order, or give one to a crystal that really has none."], "caution": "The crystal's structure or ground state is in some doubt; see the notes after the results.", "values": {"is_altermagnet": false, "largest_spin_moment_within_a_sphere_μB": 2.54}, "structure": {"cell": {"a": 7.016, "b": 3.436, "c": 7.839, "beta": 104.54}, "sites": [["Sr", "2e", 0.1871, 0.25, 0.1952], ["Mn", "2e", 0.0852, 0.25, 0.6059], ["Hf", "2e", 0.6551, 0.25, 0.1387], ["N", "2e", 0.1303, 0.25, 0.8553], ["N", "2e", 0.5534, 0.25, 0.8633], ["N", "2e", 0.8314, 0.25, 0.435]], "relaxed_in": "r²SCAN", "starting_structure": "a calculated one from the Alexandria database"}, "ground_state": {"method": "r²SCAN", "program": "dft", "energy_above_hull_meV_per_atom": 100, "magnetic_order": "antiferromagnetic"}, "notes_on_the_results": {"notes": ["It isn't an altermagnet, since an inversion takes one spin's atoms to the other's, which makes the two spins' bands the same at every k-point. None of the orders that were searched is one.", "The remaining notes are on the crystal's structure and ground state.", "Calculated moments can open a gap as narrow as this crystal's in one that is really a metal, as r²SCAN's do in TaSe₂, though a real gap may also be wider."]}}